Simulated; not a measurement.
{"formula": "C4H3O2N2I", "space_group": "P2_1", "property": "relaxed structure and formation energy", "method": {"name": "r²SCAN+rVV10", "program": "dft", "known_error": "On molecular and organic crystals with hydrogen in our tests, none with a Hubbard U, it put 14 formation energies 0.1 eV per atom below their measured enthalpies, and made volumes 5% too small, on average. Its competing phases and elements may have used any of our builds. Put on one zero, their energies agreed within 0.13 meV per atom in nine of ten, but about one magnetic run in fifty ended in another state."}, "notes": ["The values with spin–orbit coupling rest on a further run, with no atom moved. All the others leave it out.", "The hull is built from a list of measured and predicted phases of these elements, in the same method. Most of those were relaxed by a learned potential and then loosely by DFT, which in a few left the potential's cell as it was.", "The formation energy leaves out zero-point energy, which matters with so much hydrogen, and in our tests those of compounds rich in N–H bonds lay 0.06 to 0.19 eV per atom below their measured enthalpies.", "The cohesive energy is relative to free atoms, and not to free molecules.", "An organic compound can lie far above the hull and still keep, since its bonds change only over high barriers.", "A label such as C1 counts that element's sites, in the structure's order.", "The formation energy is relative to graphite, H₂ molecules, O₂ molecules, N₂ molecules and solid I₂.", "Our list of phases has no other structure of this formula, so none was compared.", "In a crystal of molecules, the gap in r²SCAN+rVV10 was typically 35 to 45% narrower than by G₀W₀ in our tests."], "values": {"formation_energy_eV_per_atom": -0.375, "energy_above_hull_meV_per_atom": 164, "cohesive_energy_eV_per_atom": 4.92, "band_gap_eV": 3.27, "gap_is_direct": false, "least_direct_gap_eV": 3.33, "density_g_per_cm3": 2.66, "volume_Å3_per_atom": 12.38, "magnetic_order": "none", "formation_energy_with_spin_orbit_eV_per_atom": -0.373, "band_gap_with_spin_orbit_eV": 3.19, "least_direct_gap_with_spin_orbit_eV": 3.24, "dimensions_of_bonding": 0, "is_polar": true, "nearest_neighbours_Å": {"H–N": 1.02, "C–H": 1.08, "C–O": 1.23, "C–C": 1.36, "C–I": 2.07}, "neighbours": {"C1": "1 H at 1.08 Å, 1 C at 1.36 Å and 1 N at 1.36 Å (C–C–N 122°)", "C2": "1 O at 1.23 Å and 2 N at 1.36 and 1.37 Å", "C3": "2 C at 1.36 and 1.44 Å (119° apart) and 1 I at 2.07 Å", "C4": "1 O at 1.23 Å, 1 N at 1.38 Å and 1 C at 1.44 Å", "H1": "1 C at 1.08 Å", "H2": "1 N at 1.02 Å, facing 1 O at 1.90 Å (N–H···O 137°)", "H3": "1 N at 1.03 Å, facing 1 O at 1.71 Å (N–H···O 170°)", "O1 and O2": "1 C at 1.23 Å", "N1 and N2": "1 H at 1.02 to 1.03 Å and 2 C at 1.36 to 1.38 Å (C–N–C 123 to 127°)", "I": "1 C at 2.07 Å"}, "lowest_mixture_of_other_formulas": [{"formula": "NH4I", "space_group": "P4/nmm", "share_of_atoms": 0.312, "formation_energy_eV_per_atom": -0.499, "structure_is_from": "the Materials Project"}, {"formula": "CO2", "space_group": "Pa-3", "share_of_atoms": 0.25, "formation_energy_eV_per_atom": -1.384, "structure_is_from": "the Materials Project"}, {"formula": "C", "share_of_atoms": 0.25}, {"formula": "N2", "space_group": "P4_2/mnm", "share_of_atoms": 0.104, "formation_energy_eV_per_atom": -0.047, "structure_is_from": "the Materials Project"}, {"formula": "NH4I3", "space_group": "Pnma", "share_of_atoms": 0.083, "formation_energy_eV_per_atom": -0.387, "structure_is_from": "the Materials Project"}], "energy_above_that_mixture_meV_per_atom": 164}, "measured": ["Measured at 298 K: a = 4.896 Å, b = 4.459 Å, c = 14.217 Å and β = 92.34° (Acta Crystallographica E, 2008; COD 2217672). The relaxed volume is 4.2% smaller. In the measured cell, the relaxed fractional coordinates put every atom within 0.23 Å of its measured place.", "Measured: volume 12.92 Å³/atom (298 K, diffraction)."], "structure": {"cell": {"a": 4.794, "b": 4.445, "c": 13.972, "beta": 93.55}, "sites": [["C", "2a", 0.0347, 0, 0.2435], ["C", "2a", 0.2062, 0.9364, 0.0874], ["C", "2a", 0.2269, 0.2148, 0.2681], ["C", "2a", 0.4143, 0.3162, 0.1981], ["H", "2a", 0.1178, 0.4178, 0.7088], ["H", "2a", 0.1239, 0.2038, 0.8575], ["H", "2a", 0.5242, 0.2279, 0.0609], ["O", "2a", 0.2087, 0.8007, 0.0108], ["O", "2a", 0.4117, 0.0195, 0.7905], ["N", "2a", 0.0219, 0.8693, 0.1554], ["N", "2a", 0.3872, 0.1647, 0.1117], ["I", "2a", 0.2652, 0.4027, 0.4041]], "relaxed_in": "r²SCAN+rVV10", "before_relaxation": {"source": "a measured one from the Crystallography Open Database", "space_group": "P2_1", "cell": {"a": 4.896, "b": 4.459, "c": 14.217, "beta": 92.34}, "sites": [["C", "2a", 0.0374, 0, 0.2408], ["C", "2a", 0.2061, 0.9716, 0.0849], ["C", "2a", 0.2243, 0.2079, 0.2689], ["C", "2a", 0.4129, 0.3243, 0.2013], ["H", "2a", 0.0922, 0.4302, 0.7153], ["H", "2a", 0.097, 0.2529, 0.8642], ["H", "2a", 0.4975, 0.2526, 0.0721], ["O", "2a", 0.2083, 0.8585, 0.0062], ["O", "2a", 0.4156, 0.021, 0.7839], ["N", "2a", 0.0283, 0.8862, 0.1512], ["N", "2a", 0.3872, 0.1908, 0.1135], ["I", "2a", 0.2494, 0.3731, 0.4046]]}}, "notes_on_the_results": {"notes": ["DFT reaches this structure both by itself and after a learned potential has taken the relaxation's first steps. No distortion of lower symmetry was looked for, except any that an order of spins or orbitals brings, so the crystal may be unstable against one.", "The strongest bonds, judged by their lengths, form separate C₄H₃O₂N₂I groups, and the shortest contact between those is H–O at 1.71 Å. Between atoms other than H it is O–N at 2.73 Å.", "No moments survive from a start with parallel spins.", "The band gap is indirect, from a point near k = (0.46, 0.42, 0.02) to a point near k = (0.01, 0.25, 0.43). The least direct gap lies at a point near k = (0, 0.33, 0.5). Here k is in the reciprocal axes of the conventional cell."]}, "run_times": {"relaxation_and_ground_state": ["The learned potential PET-MAD, first guess at the structure, which DFT may not use (24 atoms): 19 s on 4 vCPUs (AMD EPYC).", "r²SCAN+rVV10 single point, 2 runs (24 atoms, 32 k-points, spin-polarised): 11 s each on 16 vCPUs (AMD EPYC).", "r²SCAN+rVV10 single point (24 atoms, 18 k-points): 11 s on 4 vCPUs (AMD EPYC).", "r²SCAN+rVV10 relaxation, 4 runs (24 atoms): from 12 s (18 k-points, 7 steps) to 21 s (32 k-points, 11 steps) on 16 vCPUs (AMD EPYC), summing to 65 s.", "r²SCAN+rVV10 single point with band energies, 3 runs (24 atoms, 32 k-points): from 8 s (bands at 53 k-points) to 15 s (bands at 79 k-points) on 16 vCPUs (AMD EPYC), summing to 31 s.", "r²SCAN+rVV10+SOC single point with band energies (24 atoms, 18 k-points, bands at 17 k-points): 14 s on 16 vCPUs (AMD EPYC).", "Together these used 37 vCPU-minutes."]}}